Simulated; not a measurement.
{"material": "amorphous Ge₂₆Se₄₀Te₃₄", "family": "selector and phase-change alloys", "design": {"base": "Te", "second": "Se", "second_percent": 40, "third": "Ge", "third_percent": 26, "fourth": null, "fourth_percent": 0}, "nominal_atomic_percent": {"Ge": 26.0, "Se": 40.0, "Te": 34.0}, "method": "One cell of this glass, which learned potentials quenched from the melt and DFT then relaxed. One cell's values scatter about the glass's. The melts were cooled under a load, which was chosen to bring six trial glasses near their measured densities. So fast a quench leaves more disorder than a real glass has, and the composition may really crystallise or unmix. VASP then calculated the cells in r²SCAN+rVV10 at one k-point, without spin. A cell counts as relaxed if no force is over 0.15 eV/Å. A learned potential proposes how the ions follow a strain or a field, and directions in which it slides are pinned. That can leave one cell's modulus a fifth too high. The moduli are Voigt's averages, an upper bound. Neighbours are counted within 0.4 Å of the sum of their covalent radii but not across four-membered rings, and their means are over the atoms. The mean bond length averages each kind of bond's median. The formation energy is from the elements' crystals and molecules, whose runs had their own cutoff and k-meshes, with no correction. The electrons' responses are plain r²SCAN's. The spectrum is of independent electrons on a finer mesh, with the empty bands raised by HSE06's shift. Tauc's line is fitted where α is 100,000 to 400,000 per cm. The index is at 1550 nm, from that spectrum alone. The index leaves out the defects' absorption, below the Tauc gap or under 0.25 eV in r²SCAN. A nearly gapless cell's index can be a fifth from the others'.", "check_against_measurements": {"summary": "Against measurements on chalcogenide films and glasses, this method's mean error, and its root-mean-square error in a change, were: density 3% low and 4% (32 cases, and 1 with no value); Young's modulus 14% low and 20% (32 cases); index 7% high and 11% (18 cases); dielectric constant κ 4% high and 24% (8 cases, and 2 with no value); Tauc gap 22% low and 29% (27 cases). Over amorphous materials of all sorts, they were 1% high and 2% for 50 bond lengths, and 1% high and 13% for 53 coordination numbers. Between like materials the Tauc gap did no better than predicting no change. There were too few cases to judge dielectric constant κ. No formation energy or thermal conductivity was compared.", "properties": {"density": {"bar": "met", "least_change_taken_as_resolved": "10%"}, "Young's modulus": {"bar": "missed, with an error in a change of 20%, against a bar of 13% and 44% for predicting no change", "least_change_taken_as_resolved": "22%"}, "refractive index": {"bar": "missed, with an error in a change of 11%, against a bar of 3.5% and 22% for predicting no change", "least_change_taken_as_resolved": "13%"}, "mean bond length": {"bar": "missed, with an error in a change of 2.7% among films, against a bar of 2% and 22% for predicting no change", "least_change_taken_as_resolved": "4%"}, "mean coordination number": {"bar": "missed, with an error in a change of 13% (15% among films), against a bar of 10% and 69% for predicting no change", "least_change_taken_as_resolved": "17%"}}, "failed": {"Tauc gap, between like materials": "an error in a change of 29%, against a bar of 9% and 24% for predicting no change"}}, "atoms_in_the_cell": {"Ge": 26, "Se": 40, "Te": 34}, "density_g_per_cm3": 4.813, "youngs_modulus_gpa": 16.229, "mean_coordination": 2.52, "mean_bond_length_angstrom": 2.504, "formation_energy_ev_per_atom": -0.083, "refractive_index": 3.162, "tauc_gap_ev": 0.963, "bulk_modulus_gpa": 12.592, "shear_modulus_gpa": 6.314, "electronic_dielectric_constant": 9.126, "hse06_gap_between_levels_at_gamma_ev": 1.142, "failures": [], "structure_from_the_learned_potential": {"cubic_cell_side_angstrom": 14.82, "positions_angstrom": {"Ge": [[5.267, 9.702, 5.258], [8.036, 2.722, 12.311], [5.976, 14.126, 11.196], [11.798, 10.35, 8.868], [12.961, 14.059, 9.218], [0.594, 2.562, 11.742], [4.312, 2.102, 12.744], [2.541, 1.831, 1.02], [13.324, 10.467, 14.635], [0.663, 11.237, 1.735], [11.446, 4.989, 2.306], [10.644, 1.97, 0.48], [4.124, 7.034, 7.365], [10.969, 6.95, 9.671], [9.814, 4.145, 8.962], [10.314, 11.442, 1.392], [8.924, 14.093, 2.312], [5.206, 8.851, 11.921], [0.35, 2.983, 5.575], [7.417, 11.689, 4.482], [1.094, 4.646, 8.614], [13.758, 5.892, 5.04], [8.585, 9.386, 10.64], [2.001, 7.893, 4.59], [14.01, 1.354, 14.15], [2.751, 6.931, 10.395]], "Se": [[11.432, 5.833, 4.535], [8.167, 12.36, 0.871], [11.709, 4.794, 10.273], [12.801, 8.203, 8.826], [12.478, 11.276, 6.797], [9.419, 10.392, 8.656], [0.418, 0.294, 12.411], [11.84, 2.631, 2.427], [7.975, 11.031, 12.253], [11.135, 11.102, 14.026], [13.786, 4.509, 7.029], [0.354, 4.567, 3.666], [14.699, 2.657, 9.511], [13.985, 8.603, 13.318], [2.67, 3.718, 12.123], [6.07, 11.594, 6.443], [9.354, 6.321, 8.024], [3.48, 7.385, 12.602], [6.644, 13.086, 9.261], [0.057, 12.25, 14.465], [2.918, 9.959, 5.323], [9.929, 9.373, 2.528], [11.915, 0.218, 14.307], [4.699, 12.716, 12.647], [3.689, 0.431, 14.293], [7.773, 3.612, 10.123], [7.512, 14.061, 4.215], [0.272, 1.235, 1.426], [10.226, 8.009, 11.655], [6.139, 3.431, 13.583], [8.462, 1.321, 1.182], [13.344, 5.841, 1.164], [6.031, 10.305, 3.082], [6.177, 7.789, 6.371], [13.53, 9.932, 2.119], [13.947, 3.58, 13.306], [4.304, 5.47, 9.19], [0.588, 6.067, 10.631], [4.758, 1.239, 10.614], [2.888, 5.955, 5.655]], "Te": [[10.238, 3.71, 13.362], [1.214, 11.885, 8.319], [6.635, 7.801, 10.056], [8.978, 2.99, 5.042], [0.897, 12.868, 3.715], [13.887, 0.919, 5.159], [2.035, 7.467, 1.979], [5.555, 6.919, 2.462], [9.57, 10.261, 4.867], [2.845, 9.918, 1.133], [14.421, 8.342, 5.456], [2.749, 2.789, 6.857], [3.465, 1.299, 3.392], [12.049, 7.205, 14.19], [4.082, 11.051, 10.791], [6.774, 9.477, 13.885], [12.779, 11.88, 10.765], [7.963, 6.491, 3.698], [6.264, 0.904, 7.438], [11.351, 13.342, 2.854], [8.284, 0.03, 12.466], [2.756, 8.849, 8.632], [3.174, 4.314, 0.565], [9.334, 14.347, 9.897], [11.385, 13.562, 7.151], [3.719, 0.146, 6.71], [6.452, 3.388, 6.044], [1.137, 11.161, 10.97], [10.495, 2.28, 7.245], [0.667, 14.544, 8.684], [3.498, 13.389, 2.937], [9.111, 5.557, 1.297], [4.944, 4.185, 2.72], [11.678, 1.112, 10.433]]}}, "structure_relaxed_by_dft": {"cubic_cell_side_angstrom": 14.794, "positions_angstrom": {"Ge": [[5.293, 9.679, 5.254], [7.991, 2.73, 12.379], [5.994, 14.044, 11.268], [11.772, 10.305, 8.837], [12.992, 14.074, 9.199], [0.621, 2.568, 11.698], [4.312, 2.124, 12.73], [2.586, 1.821, 1.061], [13.286, 10.423, 14.523], [0.664, 11.281, 1.646], [11.369, 5.067, 2.323], [10.621, 2.015, 0.502], [4.051, 7.014, 7.325], [10.924, 6.908, 9.639], [9.778, 4.069, 8.958], [10.335, 11.417, 1.402], [8.954, 14.117, 2.375], [5.153, 8.825, 11.922], [0.212, 2.915, 5.549], [7.442, 11.712, 4.514], [1.054, 4.627, 8.578], [13.727, 5.908, 4.999], [8.536, 9.355, 10.63], [2.031, 7.863, 4.509], [14.017, 1.386, 14.167], [2.664, 6.9, 10.375]], "Se": [[11.383, 5.904, 4.55], [8.181, 12.372, 0.957], [11.671, 4.765, 10.269], [12.746, 8.147, 8.749], [12.517, 11.231, 6.801], [9.397, 10.337, 8.628], [0.4, 0.304, 12.389], [11.816, 2.706, 2.433], [7.893, 10.988, 12.246], [11.066, 11.022, 13.98], [13.74, 4.563, 7.005], [0.249, 4.531, 3.606], [14.585, 2.662, 9.503], [13.976, 8.569, 13.193], [2.715, 3.722, 11.946], [6.086, 11.555, 6.482], [9.294, 6.258, 8.021], [3.407, 7.372, 12.581], [6.682, 13.001, 9.351], [0.035, 12.24, 14.32], [2.941, 9.917, 5.3], [9.886, 9.357, 2.539], [11.908, 0.264, 14.317], [4.618, 12.656, 12.653], [3.638, 0.433, 14.236], [7.755, 3.505, 10.143], [7.528, 14.084, 4.271], [0.312, 1.23, 1.459], [10.216, 8.004, 11.621], [6.08, 3.486, 13.625], [8.448, 1.367, 1.256], [13.283, 5.768, 1.091], [6.121, 10.283, 3.105], [6.139, 7.732, 6.369], [13.554, 9.893, 2.035], [14.041, 3.614, 13.323], [4.232, 5.454, 9.154], [0.509, 6.022, 10.633], [4.885, 1.228, 10.64], [2.86, 5.901, 5.59]], "Te": [[10.213, 3.745, 13.362], [1.328, 11.947, 8.265], [6.609, 7.714, 10.09], [9.123, 2.764, 4.936], [0.874, 12.874, 3.654], [13.526, 0.896, 5.399], [2.032, 7.538, 1.892], [5.508, 6.926, 2.501], [9.663, 10.354, 4.833], [2.911, 9.997, 1.156], [14.428, 8.356, 5.366], [2.659, 2.776, 6.792], [3.453, 1.28, 3.456], [12.084, 7.088, 13.999], [4.082, 11.025, 10.733], [6.739, 9.416, 13.891], [12.75, 11.888, 10.735], [7.898, 6.477, 3.778], [6.221, 0.97, 7.455], [11.397, 13.325, 2.85], [8.31, 0.013, 12.542], [2.647, 8.822, 8.591], [3.194, 4.303, 0.533], [9.307, 14.366, 9.953], [11.451, 13.563, 7.091], [3.773, 0.152, 6.575], [6.624, 3.328, 5.961], [1.088, 11.142, 10.892], [10.655, 2.26, 7.251], [0.743, 14.607, 8.716], [3.487, 13.33, 2.91], [9.023, 5.594, 1.341], [4.944, 4.174, 2.716], [11.681, 1.132, 10.46]]}}, "run_times": ["melt and quench on a learned NEP in LAMMPS, and an anneal on PET-MAD-S 1.6, 6 runs (100 atoms): 997 to 1,042 s each on 4 vCPUs (AMD EPYC).", "r²SCAN+rVV10 relaxation in VASP, 6 runs (100 atoms): 458 to 2,011 s each on 16 vCPUs (AMD EPYC, Intel Xeon).", "r²SCAN response to a field in VASP, with no result, 2 runs: 110 to 117 s each on 16 vCPUs (AMD EPYC).", "r²SCAN+rVV10 elastic constants in VASP, 6 runs (100 atoms): 1,005 to 2,499 s each on 16 vCPUs (AMD EPYC, Intel Xeon).", "HSE06 levels in VASP, 4 runs (100 atoms): 182 to 237 s each on 16 vCPUs (AMD EPYC, Intel Xeon).", "r²SCAN optical spectrum in VASP, 4 runs (100 atoms): 542 to 1,218 s each on 16 vCPUs (AMD EPYC, Intel Xeon).", "r²SCAN response to a field in VASP, 2 runs (100 atoms): 2,637 to 2,933 s each on 16 vCPUs (AMD EPYC, Intel Xeon).", "r²SCAN+rVV10 force constants in VASP, 2 runs (100 atoms): 879 to 1,123 s each on 16 vCPUs (AMD EPYC)."]}